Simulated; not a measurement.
{"material": "Pnma Co₂Si(100) on Fdd2 Sr₃P₄(010)", "family": "metals on semiconductors and insulators", "design": {"substrate": "Sr3P4", "film": "Co2Si", "fit": 1}, "method": "One abrupt interface between two stoichiometric slabs in vacuum, at 0 K, with the film strained to the substrate. Indices are on the axes of each space group's standard setting. Each crystal was relaxed beforehand in r²SCAN+rVV10 in VASP. The learned potential PET-MAD ranked its faces and endings, and with D3 chose the arrangement, and but for magnetic metals and some other magnets set the film's thinning and inner displacements and each slab's far face, which DFT holds as they are. r²SCAN+rVV10 in our DFT code (PAW, 480 eV, dipole correction) relaxed up to 6 Å on each side of the interface, and the same atoms of each slab alone, for up to three pairs of endings. The values are those of the pair with the highest work of separation less the cost of its two cuts, which is the potential's less what the bare slabs gain in DFT. Band edges are those of the unstrained bulk crystals in HSE06, plus any spin–orbit shift from r²SCAN in VASP, lined up by the atoms' potentials in each slab's middle, and followed to the interface along any field there.", "check_against_measurements": {"summary": "The barriers were compared with published measurements on 249 pairs, whatever face was measured and with a pair's two barriers related by its measured gap, and were 0.45 eV off for electrons and 0.53 for holes (root mean square), with the largest misses on wide gaps. Their differences between two substrates under one metal beat predicting none, though for electrons only narrowly without the gaps of over 5 eV, but those between two metals on one substrate didn't: they were 0.44 eV off against 0.38, though 70% of those measured at 0.2 eV or more had the right sign. The works were compared with those of 62 pairs, mostly from liquid drops on ceramics or glass and then raised by 28% (the median by which the solid metals' calculated surface energies exceed their liquids' measured surface tensions), and were 0.76 J/m² too high on average, most of all on nitrides, SiC and diamond, and their differences were worse than predicting none (1.04 against 0.54 J/m²). The dipole is unchecked. Where two metals' barriers were calculated to differ by 0.65 eV or more, the measured difference was typically a third of that, so a ranking of metals is the calculation's, and may not hold in real contacts. The 25 electron barriers that were calculated at 0.6 eV or less, with 1.5 eV or more for holes, were 0.5 eV too low on average. About a fifth of the library was added after this comparison: most of its magnets, ordered alloys and semimetals, every crystal of over 24 atoms, and those with Pr, Nd or a noble gas. Eleven electron barriers with those metals, seven of them Cr's, were then 0.77 eV off, or 0.43 without Cr on BN, which was 2.2 eV too low. Three more were stopped unfinished.", "properties": {"electron barrier": {"bar": "missed, with an error in a change of substrate of 0.63 eV, against a bar of 0.40 and 1.31 for predicting no change", "least_change_taken_as_resolved": "0.65 eV"}, "hole barrier": {"bar": "missed, with an error in a change of substrate of 0.80 eV, against a bar of 0.40 and 1.71 for predicting no change", "least_change_taken_as_resolved": "0.8 eV"}}, "failed": {"a barrier's change between two metals on one substrate": "an error of 0.44 eV, against a bar of 0.40 and 0.38 for predicting no change", "work of separation": "an error in a change of 1.04 J/m², against a bar of 0.45 and 0.54 for predicting no change"}}, "known_limit": "Against measurements of liquid metals on crystals with a gap, this method's works of separation did worse than predicting no change. They are those of ideal, clean faces, and can be many times the measured ones, above all on diamond, SiC and nitrides. Our DFT code often warns that a k-mesh, which is shifted off Γ, lacks the crystal's symmetry. For 107 bulk crystals with that warning, the HSE06 gaps were within 0.1 eV of VASP's. Its effect on the slabs is untested.", "warnings": ["Co₂Si is taken to have no magnetic order, and so has no spin here, whether or not r²SCAN would give it a moment.", "Nothing tests how far the two crystals would react in time, or whether this interface could be grown. Other faces, endings or oxygen contents can give very different values."], "caution": "Some of these results are doubtful; see the notes after them.", "substrate": {"formula": "Sr3P4", "space_group": "Fdd2", "lattice_lengths_A": [14.271, 17.356, 5.837], "face": "(010)", "cells_in_the_ending": 1, "outer_planes_before_relaxing": "SrP, SrP₂ at 1.4 Å, SrP at 2.8 Å", "on_the_relaxed_bare_face": "each element's outermost atom lies at a depth of 0.0 Å for Sr and 0.0 Å for P", "hse06_gap_eV": 1.5, "r2scan_rvv10_gap_without_spin_orbit_coupling_eV": 1.08, "spin_orbit_coupling_included": true, "bare_ionisation_energy_eV": 3.76, "bare_electron_affinity_eV": 2.26}, "film": {"formula": "Co2Si", "space_group": "Pnma", "lattice_lengths_A": [4.798, 3.659, 6.982], "face": "(100)", "cells_in_the_ending": 1, "outer_planes_before_relaxing": "Co, Co at 0.4 Å, CoSi at 1.1 Å, CoSi at 1.7 Å", "on_the_relaxed_bare_face": "each element's outermost atom lies at a depth of 0.0 Å for Co and 0.7 Å for Si", "note": "The lattice lengths are the unstrained crystal's, and the bare levels the strained film's.", "bare_work_function_eV": 4.08}, "fit": "5 cells of Co₂Si(100) on 3 of Sr₃P₄(010), with [011] along [101], in 125.0 Å² and 276 atoms; the film is strained by +0.8% and −2.9% in the plane and +0.9% along its normal", "values": {"electron_barrier_eV": 0.55, "hole_barrier_eV": 0.95, "work_of_separation_J_per_m2": 2.15, "shortest_distance_across_A": 2.12, "interface_dipole_eV": 1.26}, "standard_errors": {"work_of_separation_J_per_m2": 0.06, "electron_barrier_eV": 0.04, "hole_barrier_eV": 0.04, "interface_dipole_eV": 0.2, "shortest_distance_across_A": 0.02}, "definitions": {"electron_barrier_eV": "The substrate's conduction edge less the Fermi level.", "hole_barrier_eV": "The Fermi level less the substrate's valence edge.", "work_of_separation_J_per_m2": "The energy to part the interface into two relaxed slabs, with the film still strained.", "shortest_distance_across_A": "The shortest distance between an atom of the substrate and one of the film.", "interface_dipole_eV": "How far joining raises the film's levels against the substrate's, from where a common vacuum level puts them.", "standard_errors": "Rough allowances for tied endings, a field in a slab, charge in r²SCAN's bands or a semimetal's gap on the k-mesh. They aren't statistical, and leave out the method's own error."}, "search": ["the learned potential PET-MAD, with D3's dispersion, relaxed 48 placings of 3 pairs of endings, and has a work of separation of 2.33 J/m² for this one", "Sr₃P₄ ends, before relaxing and in one cell of its face, in SrP, SrP₂ at 1.4 Å, SrP at 2.8 Å", "Co₂Si ends, before relaxing and in one cell of its face, in Co, Co at 0.4 Å, CoSi at 1.1 Å, CoSi at 1.7 Å"], "other_endings": ["in the same DFT with Co₂Si ending in Co, CoSi at 0.7 Å, CoSi at 1.3 Å, Co at 2.0 Å, which ranks 0.04 J/m² behind: electron barrier 0.48 eV, hole barrier 1.02 eV, dipole +1.67 eV and work of separation 2.03 J/m², with a bare work function of 4.41 eV for Co₂Si and Co–P nearest across (its joined cell's furthest atom, of Sr, moved 1.50 Å; less sure, for a rearranged joined cell)", "in the same DFT with Co₂Si ending in CoSi, CoSi at 0.7 Å, Co at 1.4 Å, Co at 1.8 Å, which ranks 0.56 J/m² behind: electron barrier 0.71 eV, hole barrier 0.79 eV, dipole +1.79 eV and work of separation 1.60 J/m², with a bare work function of 4.76 eV for Co₂Si and Co–P nearest across (its joined cell's furthest atom, of P, moved 1.42 Å; less sure, for a rearranged joined cell)", "another pair of endings ties with the first, in this ranking or in the potential's alone, so its values could have come first"], "bonding": "shortest distance across 2.12 Å (Co–P, the film's atom first); contacts within 1.17 times their covalent radii and 0.7 Å of both atoms' shortest: Co–P 15.2 per nm² at 2.12–2.38 Å, Si–P 1.6 per nm² at 2.37–2.53 Å, Co–Sr 5.6 per nm² at 2.71–3.20 Å, Si–Sr 2.4 per nm² at 2.97–3.41 Å", "structure": {"cell_A": [[2.919, 7.136, 0.0], [-14.593, 7.136, 0.0], [0.0, 0.0, 50.4]], "symbols": "Sr P P Sr P P Sr Sr P P Sr P P Sr Sr P P Sr P P Sr Sr P P Sr P P Sr Sr P P Sr P P Sr Sr P P Sr P P Sr Sr P P Sr P P Sr Sr P P Sr P P Sr Sr P P Sr P P Sr Sr P P Sr P P Sr Sr P P Sr P P Sr Sr P P Sr P P Sr Sr P P Sr P P Sr Sr P P Sr P P Sr Sr P P Sr P P Sr Sr P P Sr P P Sr Sr P P Sr P P Sr Sr P P Sr P P Sr Co Si Si Co Co Co Co Si Si Co Co Co Co Si Si Co Co Co Co Si Si Co Co Co Co Si Si Co Co Co Co Si Si Co Co Co Co Si Si Co Co Co Co Si Si Co Co Co Co Si Si Co Co Co Co Si Si Co Co Co Co Si Si Co Co Co Co Si Si Co Co Co Co Si Si Co Co Co Co Si Si Co Co Co Co Si Si Co Co Co Co Si Si Co Co Co Co Si Si Co Co Co Co Si Si Co Co Co Co Si Si Co Co Co Co Si Si Co Co Co Co Si Si Co Co Co Co Si Si Co Co Co Co Si Si Co Co Co Co Si Si Co Co Co Co Si Si Co Co Co", "substrate_atoms": 126, "positions_from_the_learned_potential_A": [[-8.87, 7.34, 6.84], [-5.95, 8.42, 6.81], [-7.28, 9.61, 8.13], [-4.4, 10.61, 8.31], [-7.27, 11.88, 8.03], [-8.82, 5.84, 9.46], [-11.71, 7.07, 9.57], [-7.28, 10.68, 11.06], [-4.42, 9.38, 11.16], [-5.85, 8.29, 12.48], [-2.94, 7.14, 12.49], [-11.68, 5.98, 12.51], [-7.35, 12.01, 13.83], [-10.21, 10.74, 13.91], [-5.83, 7.17, 15.42], [-8.81, 8.44, 15.5], [-4.39, 9.55, 16.81], [-7.32, 10.7, 16.83], [-10.22, 11.85, 16.85], [-11.73, 5.83, 18.17], [-8.75, 7.1, 18.25], [-4.37, 10.67, 19.75], [-7.35, 9.39, 19.84], [-8.76, 8.29, 21.15], [-5.86, 7.14, 21.17], [-8.76, 5.98, 21.19], [-10.27, 12.01, 22.51], [-7.29, 10.74, 22.59], [-8.75, 7.17, 24.09], [-5.89, 8.44, 24.18], [-7.31, 9.55, 25.49], [-4.4, 10.7, 25.51], [-7.31, 11.85, 25.53], [-8.84, 5.85, 26.87], [-11.66, 7.18, 26.98], [-7.19, 10.7, 28.35], [-4.3, 9.34, 28.35], [-5.82, 8.6, 29.79], [-2.84, 7.59, 30.4], [-12.13, 7.52, 31.63], [-10.03, 5.0, 30.99], [-10.15, 11.44, 30.51], [-0.11, 0.2, 6.84], [-11.78, 8.42, 6.81], [-13.12, 9.61, 8.13], [-10.24, 10.61, 8.31], [1.49, 4.75, 8.03], [-11.74, 12.97, 9.46], [-0.03, 7.07, 9.57], [-13.12, 10.68, 11.06], [-10.26, 9.38, 11.16], [-11.68, 8.29, 12.48], [-8.78, 7.14, 12.49], [-0.01, 5.98, 12.51], [1.4, 4.88, 13.83], [-1.45, 3.6, 13.91], [-11.67, 7.17, 15.42], [-0.06, 1.31, 15.5], [-10.22, 9.55, 16.81], [1.44, 3.57, 16.83], [-1.47, 4.72, 16.85], [-0.06, 5.83, 18.17], [-11.67, 14.24, 18.25], [-10.21, 10.67, 19.75], [-13.19, 9.39, 19.84], [-0.01, 1.15, 21.15], [-11.7, 7.14, 21.17], [-11.68, 13.12, 21.19], [-1.51, 4.88, 22.51], [1.47, 3.6, 22.59], [0.01, 0.03, 24.09], [-11.73, 8.44, 24.18], [-13.14, 9.55, 25.49], [-10.24, 10.7, 25.51], [1.45, 4.72, 25.53], [-11.72, 12.98, 26.91], [-0.08, 7.08, 26.98], [1.27, 3.83, 28.49], [-10.26, 9.34, 28.52], [-11.99, 8.89, 29.9], [-8.67, 7.61, 30.44], [-0.01, 6.47, 30.18], [1.91, 5.05, 31.8], [-1.87, 4.32, 30.34], [-3.03, 7.34, 6.84], [-0.11, 8.42, 6.81], [-4.36, 2.48, 8.13], [-1.49, 3.48, 8.31], [-4.35, 4.75, 8.03], [-2.98, 5.84, 9.46], [-5.87, 7.07, 9.57], [-4.36, 3.55, 11.06], [-1.51, 2.25, 11.16], [-0.01, 8.29, 12.48], [2.9, 7.14, 12.49], [-5.85, 5.98, 12.51], [-4.43, 4.88, 13.83], [-7.29, 3.6, 13.91], [0.01, 7.17, 15.42], [-2.97, 8.44, 15.5], [-1.47, 2.42, 16.81], [-4.4, 3.57, 16.83], [-7.31, 4.72, 16.85], [-5.89, 5.83, 18.17], [-2.91, 7.1, 18.25], [-1.45, 3.54, 19.75], [-4.43, 2.26, 19.84], [-2.93, 8.29, 21.15], [-0.02, 7.14, 21.17], [-2.93, 5.98, 21.19], [-7.35, 4.88, 22.51], [-4.37, 3.6, 22.59], [-2.91, 7.17, 24.09], [-0.06, 8.44, 24.18], [-4.39, 2.42, 25.49], [-1.48, 3.57, 25.51], [-4.39, 4.72, 25.53], [-2.96, 5.77, 26.86], [-5.81, 7.03, 27.13], [-4.4, 3.3, 28.21], [-1.59, 2.25, 28.33], [-2.76, 1.56, 30.22], [-0.09, 0.31, 29.75], [-5.94, 6.48, 31.43], [-4.66, 5.33, 30.14], [-7.05, 3.79, 30.84], [-0.25, 3.61, 43.59], [1.47, 5.01, 43.41], [0.04, 1.47, 42.99], [1.19, 7.16, 42.78], [-0.58, 5.72, 42.29], [-11.15, 13.75, 41.98], [1.66, 5.16, 41.17], [-0.11, 3.72, 41.21], [1.37, 7.31, 40.57], [0.21, 1.6, 40.56], [-0.33, 5.92, 39.85], [-11.42, 13.53, 39.52], [-0.27, 3.59, 38.89], [1.47, 5.01, 38.72], [0.01, 1.44, 38.27], [1.19, 7.16, 38.12], [-0.65, 5.65, 37.42], [-11.11, 13.84, 37.13], [1.66, 5.17, 36.45], [-0.05, 3.75, 36.14], [1.38, 7.34, 35.86], [0.18, 1.59, 35.46], [-0.33, 6.05, 34.95], [-11.35, 13.48, 34.77], [-0.28, 3.58, 33.84], [1.45, 5.01, 34.11], [0.1, 1.57, 33.06], [1.39, 7.22, 33.51], [-0.17, 5.72, 32.42], [-11.06, 13.7, 32.35], [-2.58, 6.47, 43.59], [-0.86, 7.86, 43.41], [-2.29, 4.32, 42.99], [-4.06, 2.88, 42.78], [-2.92, 8.57, 42.29], [-1.81, 2.34, 41.98], [-0.68, 8.01, 41.17], [-2.45, 6.57, 41.21], [-3.88, 3.03, 40.57], [-2.13, 4.46, 40.56], [-2.66, 8.78, 39.85], [-2.09, 2.11, 39.52], [-2.61, 6.44, 38.89], [-0.86, 7.86, 38.72], [-2.32, 4.29, 38.27], [-4.06, 2.88, 38.12], [-2.96, 8.5, 37.47], [-1.71, 2.41, 37.08], [-0.65, 8.04, 36.49], [-2.37, 6.61, 36.2], [-3.83, 3.07, 35.86], [-2.1, 4.48, 35.6], [-2.54, 8.79, 35.09], [-2.14, 2.12, 34.66], [-2.54, 6.48, 33.87], [-0.8, 7.84, 33.33], [-2.29, 4.33, 33.29], [-4.08, 2.92, 33.41], [-3.07, 8.71, 32.88], [-2.08, 2.12, 32.28], [-4.92, 9.32, 43.59], [-6.12, 3.58, 43.41], [-4.63, 7.18, 42.99], [-6.4, 5.73, 42.78], [-8.17, 4.29, 42.29], [-4.14, 5.19, 41.98], [-5.93, 3.73, 41.17], [-4.78, 9.43, 41.21], [-6.21, 5.88, 40.57], [-4.46, 7.31, 40.56], [-7.91, 4.5, 39.85], [-4.42, 4.97, 39.52], [-4.94, 9.29, 38.89], [-6.12, 3.58, 38.72], [-4.66, 7.15, 38.27], [-6.4, 5.73, 38.12], [-8.19, 4.24, 37.5], [-4.05, 5.25, 37.11], [-5.9, 3.75, 36.44], [-4.74, 9.46, 36.42], [-6.19, 5.91, 35.85], [-4.43, 7.35, 35.73], [-7.9, 4.53, 35.1], [-4.41, 5.03, 34.71], [-4.9, 9.41, 34.16], [-6.1, 3.67, 33.89], [-4.65, 7.16, 33.48], [-6.51, 5.73, 33.35], [-8.8, 4.51, 32.75], [-4.28, 5.17, 32.33], [-10.17, 5.04, 43.59], [-8.45, 6.44, 43.41], [-6.96, 10.03, 42.99], [-8.73, 8.59, 42.78], [-10.5, 7.14, 42.29], [-6.48, 8.04, 41.98], [-8.27, 6.59, 41.17], [-10.04, 5.15, 41.21], [-8.55, 8.74, 40.57], [-6.8, 10.16, 40.56], [-10.25, 7.35, 39.85], [-6.75, 7.82, 39.52], [-10.2, 5.01, 38.89], [-8.45, 6.44, 38.72], [-6.99, 10.0, 38.27], [-8.73, 8.59, 38.12], [-10.59, 7.14, 37.47], [-6.43, 8.05, 37.14], [-8.27, 6.6, 36.43], [-10.01, 5.16, 36.6], [-8.56, 8.71, 35.81], [-6.8, 10.15, 35.85], [-10.3, 7.43, 35.02], [-6.71, 7.84, 34.69], [-10.23, 5.01, 34.47], [-8.51, 6.49, 33.95], [-6.99, 9.87, 33.63], [-8.77, 8.59, 33.31], [-10.48, 6.51, 32.58], [-5.75, 8.52, 32.01], [-12.5, 7.89, 43.59], [-10.79, 9.29, 43.41], [-9.3, 12.88, 42.99], [-11.06, 11.44, 42.78], [-12.84, 10.0, 42.29], [-8.81, 10.9, 41.98], [-10.6, 9.44, 41.17], [-12.37, 8.0, 41.21], [-10.88, 11.59, 40.57], [-9.13, 13.02, 40.56], [-12.58, 10.21, 39.85], [-9.09, 10.68, 39.52], [-12.53, 7.87, 38.89], [-10.79, 9.29, 38.72], [-9.33, 12.86, 38.27], [-11.07, 11.44, 38.12], [-12.94, 9.94, 37.41], [-8.81, 10.9, 37.16], [-10.61, 9.43, 36.47], [-12.38, 8.04, 36.22], [-10.91, 11.55, 35.83], [-9.14, 13.0, 35.84], [-12.53, 10.14, 34.94], [-9.14, 10.63, 34.74], [-12.51, 7.85, 33.87], [-10.8, 9.27, 33.51], [-9.4, 12.72, 33.63], [-11.16, 11.43, 33.33], [-12.61, 9.77, 32.06], [-8.32, 11.12, 32.47]], "relaxed_positions_A": [[-8.87, 7.34, 6.84], [-5.95, 8.42, 6.81], [-7.28, 9.61, 8.13], [-4.4, 10.61, 8.31], [-7.27, 11.88, 8.03], [-8.82, 5.84, 9.46], [-11.71, 7.07, 9.57], [-7.28, 10.68, 11.06], [-4.42, 9.38, 11.16], [-5.85, 8.29, 12.48], [-2.94, 7.14, 12.49], [-11.68, 5.98, 12.51], [-7.35, 12.01, 13.83], [-10.21, 10.74, 13.91], [-5.83, 7.17, 15.42], [-8.81, 8.44, 15.5], [-4.39, 9.55, 16.81], [-7.32, 10.7, 16.83], [-10.22, 11.85, 16.85], [-11.73, 5.83, 18.17], [-8.75, 7.1, 18.25], [-4.37, 10.67, 19.75], [-7.35, 9.39, 19.84], [-8.76, 8.29, 21.15], [-5.86, 7.14, 21.17], [-8.76, 5.98, 21.19], [-10.27, 12.01, 22.51], [-7.29, 10.74, 22.59], [-8.75, 7.17, 24.09], [-5.89, 8.44, 24.18], [-7.31, 9.55, 25.49], [-4.4, 10.7, 25.51], [-7.31, 11.85, 25.53], [-8.83, 5.88, 26.85], [-11.65, 7.19, 26.98], [-7.17, 10.73, 28.35], [-4.3, 9.34, 28.37], [-5.85, 8.61, 29.81], [-2.82, 7.59, 30.42], [-12.18, 7.48, 31.64], [-10.04, 5.01, 31.04], [-10.13, 11.5, 30.49], [-0.11, 0.2, 6.84], [-11.78, 8.42, 6.81], [-13.12, 9.61, 8.13], [-10.24, 10.61, 8.31], [1.49, 4.75, 8.03], [-11.74, 12.97, 9.46], [-0.03, 7.07, 9.57], [-13.12, 10.68, 11.06], [-10.26, 9.38, 11.16], [-11.68, 8.29, 12.48], [-8.78, 7.14, 12.49], [-0.01, 5.98, 12.51], [1.4, 4.88, 13.83], [-1.45, 3.6, 13.91], [-11.67, 7.17, 15.42], [-0.06, 1.31, 15.5], [-10.22, 9.55, 16.81], [1.44, 3.57, 16.83], [-1.47, 4.72, 16.85], [-0.06, 5.83, 18.17], [-11.67, 14.24, 18.25], [-10.21, 10.67, 19.75], [-13.19, 9.39, 19.84], [-0.01, 1.15, 21.15], [-11.7, 7.14, 21.17], [-11.68, 13.12, 21.19], [-1.51, 4.88, 22.51], [1.47, 3.6, 22.59], [0.01, 0.03, 24.09], [-11.73, 8.44, 24.18], [-13.14, 9.55, 25.49], [-10.24, 10.7, 25.51], [1.45, 4.72, 25.53], [-11.71, 13.01, 26.89], [-0.07, 7.09, 26.97], [1.3, 3.81, 28.46], [-10.27, 9.41, 28.49], [-11.98, 8.84, 29.87], [-8.73, 7.66, 30.47], [0.03, 6.47, 30.22], [1.91, 4.98, 31.79], [-1.81, 4.31, 30.41], [-3.03, 7.34, 6.84], [-0.11, 8.42, 6.81], [-4.36, 2.48, 8.13], [-1.49, 3.48, 8.31], [-4.35, 4.75, 8.03], [-2.98, 5.84, 9.46], [-5.87, 7.07, 9.57], [-4.36, 3.55, 11.06], [-1.51, 2.25, 11.16], [-0.01, 8.29, 12.48], [2.9, 7.14, 12.49], [-5.85, 5.98, 12.51], [-4.43, 4.88, 13.83], [-7.29, 3.6, 13.91], [0.01, 7.17, 15.42], [-2.97, 8.44, 15.5], [-1.47, 2.42, 16.81], [-4.4, 3.57, 16.83], [-7.31, 4.72, 16.85], [-5.89, 5.83, 18.17], [-2.91, 7.1, 18.25], [-1.45, 3.54, 19.75], [-4.43, 2.26, 19.84], [-2.93, 8.29, 21.15], [-0.02, 7.14, 21.17], [-2.93, 5.98, 21.19], [-7.35, 4.88, 22.51], [-4.37, 3.6, 22.59], [-2.91, 7.17, 24.09], [-0.06, 8.44, 24.18], [-4.39, 2.42, 25.49], [-1.48, 3.57, 25.51], [-4.39, 4.72, 25.53], [-2.95, 5.8, 26.83], [-5.81, 7.04, 27.12], [-4.39, 3.33, 28.2], [-1.6, 2.29, 28.32], [-2.8, 1.57, 30.24], [-0.11, 0.35, 29.75], [-5.98, 6.49, 31.45], [-4.65, 5.35, 30.19], [-7.04, 3.77, 30.85], [-0.27, 3.61, 43.64], [1.45, 5.0, 43.47], [0.02, 1.46, 43.05], [1.17, 7.15, 42.84], [-0.6, 5.71, 42.35], [-11.17, 13.75, 42.04], [1.64, 5.15, 41.23], [-0.13, 3.71, 41.27], [1.35, 7.3, 40.63], [0.19, 1.59, 40.62], [-0.35, 5.92, 39.9], [-11.44, 13.52, 39.58], [-0.29, 3.58, 38.95], [1.45, 5.0, 38.78], [-0.01, 1.43, 38.33], [1.17, 7.15, 38.18], [-0.67, 5.63, 37.46], [-11.13, 13.84, 37.15], [1.64, 5.17, 36.5], [-0.06, 3.73, 36.13], [1.38, 7.35, 35.93], [0.14, 1.56, 35.34], [-0.32, 6.06, 35.0], [-11.33, 13.44, 34.8], [-0.29, 3.58, 33.85], [1.46, 5.04, 34.12], [0.1, 1.63, 32.91], [1.45, 7.3, 33.63], [-0.08, 5.76, 32.46], [-11.12, 13.67, 32.4], [-2.6, 6.46, 43.64], [-0.88, 7.86, 43.47], [-2.31, 4.32, 43.05], [-4.08, 2.87, 42.84], [-2.94, 8.56, 42.35], [-1.83, 2.33, 42.04], [-0.7, 8.01, 41.23], [-2.47, 6.57, 41.27], [-3.9, 3.02, 40.63], [-2.15, 4.45, 40.62], [-2.68, 8.77, 39.9], [-2.11, 2.11, 39.58], [-2.63, 6.43, 38.95], [-0.88, 7.86, 38.78], [-2.34, 4.29, 38.33], [-4.09, 2.87, 38.18], [-2.98, 8.49, 37.52], [-1.71, 2.41, 37.1], [-0.66, 8.05, 36.55], [-2.38, 6.62, 36.22], [-3.86, 3.07, 35.89], [-2.12, 4.48, 35.64], [-2.56, 8.78, 35.13], [-2.17, 2.17, 34.68], [-2.52, 6.46, 33.9], [-0.79, 7.84, 33.39], [-2.31, 4.3, 33.34], [-4.14, 2.92, 33.43], [-3.1, 8.68, 32.9], [-2.12, 2.12, 32.3], [-4.94, 9.31, 43.64], [-6.14, 3.57, 43.47], [-4.65, 7.17, 43.05], [-6.42, 5.73, 42.84], [-8.19, 4.28, 42.35], [-4.16, 5.18, 42.04], [-5.95, 3.73, 41.23], [-4.8, 9.42, 41.27], [-6.24, 5.88, 40.63], [-4.48, 7.3, 40.62], [-7.93, 4.49, 39.9], [-4.44, 4.96, 39.58], [-4.96, 9.29, 38.95], [-6.14, 3.58, 38.78], [-4.68, 7.14, 38.33], [-6.42, 5.73, 38.18], [-8.22, 4.23, 37.54], [-4.07, 5.25, 37.14], [-5.92, 3.74, 36.5], [-4.75, 9.46, 36.45], [-6.21, 5.9, 35.9], [-4.46, 7.35, 35.77], [-7.92, 4.53, 35.15], [-4.43, 5.03, 34.74], [-4.93, 9.39, 34.2], [-6.15, 3.67, 33.92], [-4.65, 7.14, 33.51], [-6.51, 5.73, 33.38], [-8.8, 4.51, 32.8], [-4.28, 5.15, 32.37], [-10.19, 5.03, 43.64], [-8.47, 6.43, 43.47], [-6.98, 10.02, 43.05], [-8.75, 8.58, 42.84], [-10.52, 7.14, 42.35], [-6.5, 8.04, 42.04], [-8.29, 6.58, 41.23], [-10.06, 5.14, 41.27], [-8.57, 8.73, 40.63], [-6.82, 10.16, 40.62], [-10.27, 7.34, 39.9], [-6.78, 7.81, 39.58], [-10.22, 5.01, 38.95], [-8.47, 6.43, 38.78], [-7.01, 10.0, 38.33], [-8.75, 8.58, 38.18], [-10.62, 7.13, 37.51], [-6.46, 8.05, 37.17], [-8.29, 6.6, 36.48], [-10.03, 5.16, 36.63], [-8.59, 8.71, 35.85], [-6.83, 10.14, 35.88], [-10.33, 7.42, 35.05], [-6.72, 7.83, 34.74], [-10.25, 4.99, 34.5], [-8.52, 6.47, 33.99], [-7.0, 9.87, 33.62], [-8.75, 8.56, 33.37], [-10.51, 6.51, 32.62], [-5.7, 8.52, 32.01], [-12.52, 7.89, 43.64], [-10.81, 9.28, 43.47], [-9.32, 12.88, 43.05], [-11.09, 11.44, 42.84], [-12.86, 9.99, 42.35], [-8.83, 10.89, 42.04], [-10.62, 9.44, 41.23], [-12.39, 7.99, 41.27], [-10.9, 11.58, 40.63], [-9.15, 13.01, 40.62], [-12.6, 10.2, 39.9], [-9.11, 10.67, 39.58], [-12.55, 7.86, 38.95], [-10.81, 9.28, 38.78], [-9.35, 12.85, 38.33], [-11.09, 11.44, 38.18], [-12.97, 9.91, 37.45], [-8.83, 10.88, 37.19], [-10.65, 9.41, 36.53], [-12.41, 8.05, 36.21], [-10.92, 11.53, 35.89], [-9.15, 12.99, 35.9], [-12.56, 10.15, 34.97], [-9.17, 10.61, 34.78], [-12.54, 7.86, 33.85], [-10.78, 9.24, 33.44], [-9.41, 12.72, 33.66], [-11.18, 11.4, 33.35], [-12.54, 9.75, 31.93], [-8.36, 11.11, 32.51]], "largest_force_eV_per_A": 0.042}, "notes_on_the_results": {"warnings": ["The joined cell has rearranged, moving an atom of P in Sr₃P₄ by 2.4 Å, and another search could end elsewhere.", "The crystals have begun to react or mix, and the values include that. These atoms have lost at least half of their shortest bonds to their own crystal, and are bonded to the other: 2 P of Sr₃P₄ (from P to Co).", "Co₂Si relaxed to a volume 6% under that of the measured structure from which it started."]}, "run_times": ["structure search with the learned potential PET-MAD and D3 (276 atoms): 917 s on 16 vCPUs (AMD EPYC).", "r²SCAN+rVV10 potentials and edges of a bulk crystal in our DFT code (14 atoms): 8 s on 16 vCPUs (AMD EPYC).", "HSE06 band edges of a bulk crystal in our DFT code (14 atoms): 17 s on 16 vCPUs (AMD EPYC).", "r²SCAN+rVV10 relaxation of a slab in our DFT code, 7 runs (126 to 276 atoms): 204 to 1,834 s each on 16 vCPUs (Intel Xeon).", "r²SCAN+rVV10 single point of a slab in our DFT code, 3 runs (276 atoms): 586 to 669 s each on 60 vCPUs (AMD EPYC, Intel Xeon).", "r²SCAN+rVV10 single point of a slab in our DFT code, 4 runs (126 to 150 atoms): 230 to 353 s each on 16 vCPUs (Intel Xeon)."]}